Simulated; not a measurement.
{"property": "capture of carriers at a defect's level", "host": "β-Ga₂O₃", "formula": "Ga2O3", "space_group": "C2/m", "defect": "N on a site of O next to N on a site of O", "symbol": "N_O–N_O", "level": "(+3/+2)", "lies_on": "site 1 of O's 3 kinds (3 Ga at a mean 1.91 Å in the crystal) and site 1 of O's 3 kinds (3 Ga at a mean 1.91 Å in the crystal)", "series": ["Capture at the levels of N_O–N_O in β-Ga₂O₃", "Capture at the (+3/+2) level of N_O in β-Ga₂O₃, alone and with a neighbouring defect"], "method": "Every value is calculated by DFT, and not measured, in our plane-wave PAW DFT code. Each is under its method's name: the screened hybrid HSE06; DD-r²SCAN, which is r²SCAN with a share of 1/ε∞ = 0.265 of unscreened exact exchange; the middle-range hybrid HISS; or plain r²SCAN, whose gap is too narrow. The cell has 170 sites, on r²SCAN's lattice, with one mean-value k-point and smooth cutoffs centred on 510 eV (HSE06 and HISS) and 540 eV (DD-r²SCAN and r²SCAN). Each charge's start came from a search of many sites, shapes and spins in r²SCAN and HSE06, on an earlier build. HSE06 relaxed those starts. To find two states that a downhill path joins, one charge's structure is then given the other charge and relaxed. Each method relaxed both states at those spins, and followed each along the line through the minima, with closed shells kept unpolarised. Lower electronic states were searched for at both minima's structures, and not at the other points. The points take a looser SCF tolerance than the default, which moved a test's energy by under 0.2 meV. Where the carrier leaves its orbital on the defect, the difference of the two curves is extended as a straight line. Levels have Kumagai and Oba's correction (Phys. Rev. B 89, 195205), and count from that method's own band edges. The ions beyond the cell are added, as a second vibration that a point charge displaces, to the relaxation energies, Huang–Rhys factors, light, barriers and cross-sections. Cross-sections follow Alkauskas, Yan and Van de Walle (Phys. Rev. B 90, 075202), on each method's anharmonic curves. All take HSE06's electron–phonon coupling with the bands within 26 meV of the edge, uncorrected for the cell's charge, and a point charge's Sommerfeld factor at HSE06's harmonic mean mass. That analysis is by our own code. There is no spin–orbit coupling, dispersion term, vibrational entropy or narrowing of the gap by vibrations.", "lab_check": {"result": "This kind missed most of the marks that were set before it was compared with measurements. Only its levels passed. The figures are HSE06's, mostly for Si, Ge and GaN, and no gate oxide or silicon nitride was checked.", "levels": "Passed in HSE06 and DD-r²SCAN, and missed in the other two. 55 of 57 were found, and missed by 0.13 eV on average (10% of the gap), and by up to 0.67. DD-r²SCAN's missed by 0.13, HISS's by 0.18 and r²SCAN's by 0.28. Differences within a host missed by 0.14 eV, which is 90% of their mean size, though those over 0.2 eV had the right sign in 93% of pairs. The only three in oxides (Ga₂O₃ and ZnO) were all about 0.4 eV too shallow (34 to 71% of their depth). HSE06's gaps of GaN and AlN are 8% too narrow, and the other hybrids' 5 to 16% too wide. Oxides' gaps may be further off.", "relaxation_energies": "Missed. 20 were too large by 0.17 eV on average (53% of the measured mean), as an offset and not a factor, and the other hybrids' were larger still. In GaN about 0.07 eV of that comes from how the measured ones are defined. Changes within a host were good to 28%, and those over 0.1 eV had the right sign in 96% of pairs. Ten phonon energies were 37% too low, largely as they leave out the ions beyond the cell.", "light": "Missed. All 16 energies were too low, by 0.45 eV on average (17%; DD-r²SCAN's missed by 12% and HISS's by 11%) and by up to 1.3 in ZnO, though changes over 0.2 eV within a host all had the right sign. Ten widths in GaN were within 11% on average, but their order was unreliable.", "cross_sections": "Missed badly. 30 of 44 got a value. The 16 that release under three times their relaxation energy were off by a median factor of 10, and by up to 10⁵. The other 14 were off by a median factor of about 6,000, and by up to 10¹⁰ or more, nearly all too low, as were all 7 at attractive centres.", "barriers": "Missed. The cross-sections' own had a value for only 11, which missed by 0.02 eV on average, or as much as their size. Of the 16 classical barriers on the curves, 8 were under 0.1 eV, and the rest were 0.12 to 2.3 eV. So a high barrier or a small cross-section here doesn't show that the real capture is slow."}, "known_error": "A random sample, of 69 levels of 25 defects, was repeated in HSE06 in a cell about twice as large, at one k-point. In gaps over 2 eV the levels moved by 0.3% of the gap on average, the relaxation energies by 1.5% of their mean and the barriers by 5% of theirs. In narrower gaps those were 1.3%, 7% and 27%, the last mostly in a few cases. Cross-sections typically moved under twofold, but at worst by over 10⁵ (in Ge). By the later, fuller set of those repeats, about one in nine distances between the minima, and one in seven Huang–Rhys factors, moved by 10% or more. Searching 26 crossings in all coordinates changed their barriers by about 20% of their mean, and lowered 5 by over 0.1 eV. In a small cell, VASP's HSE06 repeated 172 sums of the two relaxation energies to 0.3% of their mean in the wider gaps, and to 0.5% in the narrower. In one more it ended in another electronic state, and was 55% higher. A barrier that rests on an extended curve is rough. Searching 61 defects again, with three times the random moves, found a lower state at 7 of their 183 stable charges (4%).", "definitions": "Q is the mass-weighted distance along the straight line from the higher charge's minimum (x = 0) to the lower's (x = 1). A charge's relaxation energy is its energy at the other's structure above its own minimum. Its phonon energy is from the cell's curvature along Q about that minimum, and its Huang–Rhys factor counts the phonons in its relaxation. A barrier on the curves is the least classical energy at which the two states meet, with the carrier at its band's edge. Tunnelling or a crossing off the line can make a real activation energy far lower, and a repulsive centre's field adds to it. Marcus's is (released − λ)²/4λ, for the mean relaxation energy λ, where the two are within twofold. A capture is inverted if it releases more than the final charge's relaxation energy. Light's energies are vertical ones, between the level and that band's edge. They're given where they lie in the gap and both charges keep the carrier on the defect, and don't show that it glows. A width is at half height, for a Gaussian. It takes one vibration along the line for all those in the cell, and so is narrower than they would give wherever soft and stiff ones both take part. A cross-section is for direct capture by many phonons alone, into one final structure, and is the coefficient over √(3kT/m), with the density-of-states mass. It leaves out capture through excited or hydrogen-like states, other vibrations, Auger capture and light, so a real one can be far larger. The carrier is taken to be in its band, though many oxides trap holes by themselves. A host's atom between the sites, with an empty site beside it, has sometimes just swung aside by about 1 Å, with its bonds whole. A small v is a vacancy.", "notes_with_values_in_HSE06_unless_they_name_another_method": ["In this host HSE06 traps a hole with no defect, about 0.24 eV from its band's edge. So a defect binds one only by as much as its level is deeper than that.", "Some of these results are doubtful; see the notes after them."], "band_gap_eV": {"HSE06": 4.21, "DD-r²SCAN": 5.54, "HISS": 5.39, "r²SCAN": 3.02}, "level_above_valence_band_eV": {"HSE06": 1.57, "DD-r²SCAN": 2.36, "HISS": 2.24, "r²SCAN": 0.72}, "distance_between_the_minima_u½Å": {"HSE06": 3.62, "DD-r²SCAN": 3.68, "HISS": 3.75, "r²SCAN": 3.46}, "longest_move_of_an_atom_Å": {"HSE06": 0.2, "DD-r²SCAN": 0.2, "HISS": 0.21, "r²SCAN": 0.19}, "part_of_each_relaxation_energy_from_ions_beyond_the_cell_eV": 0.3, "states": [{"charge": 3, "net_spin_μB": 1, "structure_in_HSE06": "One N lies between the sites, with 1 N at 1.16 Å, 2 Ga at 2.14 to 2.47 Å and 1 O at 2.65 Å. One N lies between the sites, with 1 N at 1.16 Å, 2 Ga at 2.14 to 2.47 Å and 1 O at 2.65 Å. A 3-fold site of O is empty, 1.01 Å from the N and 2.11 Å from the N. A 3-fold site of O is empty, 2.11 Å from the N and 1.01 Å from the N. The two empty sites are 3.10 Å apart. Those two atoms are 1.16 Å apart.", "relaxation_energy_eV": {"HSE06": 1.45, "DD-r²SCAN": 1.56, "HISS": 1.63, "r²SCAN": 1.23}, "phonon_energy_meV": {"HSE06": 26, "DD-r²SCAN": 27, "HISS": 27, "r²SCAN": 26}, "Huang_Rhys_factor": {"HSE06": 48.0, "DD-r²SCAN": 51.0, "HISS": 54.0, "r²SCAN": 40.0}}, {"charge": 2, "net_spin_μB": 0, "structure_in_HSE06": "One N lies between the sites, with 1 N at 1.23 Å and 2 Ga at 1.99 to 2.19 Å. One N lies between the sites, with 1 N at 1.23 Å and 2 Ga at 1.99 to 2.19 Å. Those two atoms are 1.23 Å apart.", "relaxation_energy_eV": {"HSE06": 1.56, "DD-r²SCAN": 1.63, "HISS": 1.68, "r²SCAN": 1.43}, "phonon_energy_meV": {"HSE06": 31, "DD-r²SCAN": 31, "HISS": 31, "r²SCAN": 30}, "Huang_Rhys_factor": {"HSE06": 45.0, "DD-r²SCAN": 47.0, "HISS": 48.0, "r²SCAN": 41.0}}], "electron_capture": {"reaction": "N_O–N_O(+3) + e⁻ → N_O–N_O(+2)", "centre": "attractive", "energy_released_eV": {"HSE06": 2.64, "DD-r²SCAN": 3.19, "HISS": 3.15, "r²SCAN": 2.3}, "barrier_rests_on_an_extended_curve_in": "HSE06 and DD-r²SCAN", "Marcus's_barrier_eV": {"HSE06": 0.22, "DD-r²SCAN": 0.39, "HISS": 0.33, "r²SCAN": 0.18}, "emitted_light_eV": {"HSE06": 1.08, "DD-r²SCAN": 1.55, "HISS": 1.46, "r²SCAN": 0.88}, "its_width_at_0_K_eV": {"HSE06": 0.56, "DD-r²SCAN": 0.57, "HISS": 0.57, "r²SCAN": 0.54}, "absorbed_light_that_frees_the_carrier_eV": {"HSE06": 4.09, "DD-r²SCAN": 4.75, "HISS": 4.78}, "doubts_on_the_cross_section": "With the coupling at N_O–N_O(+3) instead, HSE06 gives 5.2e-16 cm². An attractive centre often captures much faster through its hydrogen-like states.", "direct_multiphonon_cross_section_at_300_K_cm²": {"HSE06": 4.6e-17, "DD-r²SCAN": 2.8e-19, "HISS": 1e-18, "r²SCAN": 2.2e-16}, "its_range_among_the_hybrids_in_decades": 2.2, "in_HSE06": {"coupling_eV_per_u½Å": 0.0055, "coupling_taken_at": "N_O–N_O(+2)", "Sommerfeld_factor_at_300_K": 23.0, "coefficient_at_300_K_cm³_per_s": 1e-09, "cross_section_cm²": {"150 K": 1.6e-17, "450 K": 1.1e-16}, "its_activation_energy_near_300_K_eV": 0.05}}, "hole_capture": {"reaction": "N_O–N_O(+2) + h⁺ → N_O–N_O(+3)", "centre": "repulsive", "energy_released_eV": {"HSE06": 1.57, "DD-r²SCAN": 2.36, "HISS": 2.24, "r²SCAN": 0.72}, "barrier_on_the_curves_eV": {"HSE06": 0.0, "HISS": 0.07, "r²SCAN": 0.07}, "Marcus's_barrier_eV": {"HSE06": 0.0, "DD-r²SCAN": 0.09, "HISS": 0.05, "r²SCAN": 0.07}, "emitted_light_eV": {"HSE06": 0.12, "DD-r²SCAN": 0.79, "HISS": 0.61}, "its_width_at_0_K_eV": {"DD-r²SCAN": 0.56}, "absorbed_light_that_frees_the_carrier_eV": {"HSE06": 3.12, "DD-r²SCAN": 3.99, "HISS": 3.93, "r²SCAN": 2.15}, "doubts_on_the_cross_section": "A point charge overstates the repulsion of so heavy or weakly screened a carrier.", "direct_multiphonon_cross_section_at_300_K_cm²": {"HSE06": 2.8e-24, "DD-r²SCAN": "under 1e-24", "HISS": "under 1e-24", "r²SCAN": "under 1e-24"}, "in_HSE06": {"coupling_eV_per_u½Å": 0.0044, "coupling_taken_at": "N_O–N_O(+3)", "Sommerfeld_factor_at_300_K": 2.8e-09, "coefficient_at_300_K_cm³_per_s": 1.7e-17, "cross_section_cm²": {"150 K": "under 1e-24", "450 K": 4e-23}, "its_activation_energy_near_300_K_eV": 0.18}}, "agreement_between_methods": {"the_level_lies": {"in the gap's lower half": "HSE06, DD-r²SCAN, HISS and r²SCAN"}, "the_lower_barrier_on_the_curves_is": {"the hole's": "HSE06, DD-r²SCAN, HISS and r²SCAN"}, "the_electron's_capture_is": {"inverted": "HSE06, DD-r²SCAN, HISS and r²SCAN"}, "the_hole's_capture_is": {"inverted": "HSE06, DD-r²SCAN and HISS", "not inverted": "r²SCAN"}, "range_of_λ_among_the_hybrids_as_percent_of_its_mean": 10}, "atoms_in_HSE06": {"orbital_that_takes_the_carrier": "By Löwdin's projections at x = 0.5 and one k-point, which can make like atoms differ, it has 30% on N2 (mostly p), 30% on N1 (mostly p), 5% on Ga2 (mostly p) and 5% on Ga1 (mostly p), and 1% on the half of the atoms that is furthest from the defect.", "bonds_and_near_distances_that_change_most_Å_from_+3_to_+2": ["Ga5–N1 2.466 → 2.193", "Ga6–N2 2.466 → 2.194", "Ga2–N1 2.137 → 1.989", "Ga1–N2 2.137 → 1.989", "Ga5–O1 1.902 → 1.981", "O2–Ga6 1.902 → 1.981"], "columns": "atom | place at x = 0, in Å from the defect's middle | move to x = 1, in Å | moments at x = 0 and 1, in μB | Bader charges likewise", "nearest_atoms": ["N1 | -0.54 0.20 0.10 | -0.05 -0.06 0.04 | 0.33 0.00 | -0.35 -0.59", "N2 | 0.54 -0.20 -0.10 | 0.05 0.06 -0.04 | 0.33 0.00 | -0.35 -0.59", "Ga1 | 1.76 -0.74 1.56 | -0.06 0.02 -0.17 | 0.06 0.00 | 1.94 1.91", "Ga2 | -1.76 0.74 -1.56 | 0.06 -0.02 0.17 | 0.06 0.00 | 1.94 1.91", "Ga3 | -1.62 2.45 1.99 | 0.01 0.00 0.01 | 0.00 0.00 | 2.01 2.01", "Ga4 | 1.62 -2.45 -1.99 | -0.01 0.00 -0.01 | 0.00 0.00 | 2.01 2.01", "Ga5 | -1.64 -0.94 2.00 | 0.12 0.06 -0.15 | 0.03 0.00 | 2.02 2.00", "Ga6 | 1.64 0.94 -2.00 | -0.12 -0.06 0.15 | 0.03 0.00 | 2.02 2.00", "O1 | -1.75 -2.33 3.28 | 0.02 0.04 -0.07 | 0.00 0.00 | -1.35 -1.35", "O2 | 1.75 2.33 -3.28 | -0.02 -0.04 0.07 | 0.00 0.00 | -1.35 -1.35"]}, "curves_in_HSE06": {"columns": "x | Q in u½Å | the cell's energy in eV above its own minimum, of N_O–N_O(+3) | of N_O–N_O(+2). Brackets mark a point that the curve leaves out, as one charge's electrons are changing their state there or before it, and a dash one that wasn't obtained.", "points": ["-1.71 | -6.19 | 2.531 | –", "-1.21 | -4.39 | 1.375 | (4.223)", "-0.77 | -2.78 | 0.582 | (3.281)", "-0.35 | -1.29 | 0.130 | 2.174", "0.00 | 0.00 | 0.000 | 1.261", "0.25 | 0.91 | 0.069 | 0.739", "0.50 | 1.81 | 0.280 | 0.342", "0.75 | 2.72 | 0.641 | 0.089", "1.00 | 3.62 | 1.154 | 0.000", "1.32 | 4.77 | 2.008 | 0.156", "1.62 | 5.85 | (2.777) | 0.618", "1.91 | 6.91 | – | 1.419", "2.21 | 7.99 | – | 2.622"]}, "host_crystal": {"primitive_cell_Å": ["0.0000 3.0398 0.0000", "-1.3888 0.0000 5.6410", "6.1283 -1.5199 0.0022"], "supercell_matrix": [[-2, -2, -1], [-4, 1, 0], [1, -1, -2]], "nearest_image_Å": 12.6, "means_over_directions_in_r²SCAN": {"optical_permittivity": 3.78, "static_permittivity": 11.0, "mean_longitudinal_optical_phonon_meV": 80}, "masses_of_one_band_and_valley_in_HSE06": {"electron": {"density_of_states": 0.27, "harmonic_mean": 0.27}, "hole": {"density_of_states": 3.7, "harmonic_mean": 3.6}}}, "notes_on_the_results": {"notes_with_values_in_HSE06_unless_they_name_another_method": ["In N_O–N_O(+3), N has left its site.", "The search for starts, in HSE06 or r²SCAN, met a state well under its own lowest N_O–N_O(+3), at this charge or another, in which the host had rearranged further or another defect had formed. That state wasn't taken as a start."]}, "run_times": ["HSE06 relaxation and search for lower electronic states in our DFT code, 3 runs (170 atoms): 22 to 28 s each on one H100.", "HSE06 in our DFT code: both charges' relaxations, the points of both curves, and the searches for lower electronic states (170 atoms): 203 s on one H100.", "HSE06 relaxation of the perfect supercell, and band edges in the primitive cell, in our DFT code (170 atoms): 19 s on one H200.", "HSE06 electron–phonon couplings with the band edges in our DFT code (170 atoms): 161 s on one H100.", "DD-r²SCAN in our DFT code: both charges' relaxations, the points of both curves, and the searches for lower electronic states (170 atoms): 243 s on one H100.", "DD-r²SCAN relaxation of the perfect supercell, and band edges in the primitive cell, in our DFT code (170 atoms): 17 s on one H200.", "HISS in our DFT code: both charges' relaxations, the points of both curves, and the searches for lower electronic states (170 atoms): 271 s on one H100.", "HISS relaxation of the perfect supercell, and band edges in the primitive cell, in our DFT code (170 atoms): 51 s on one H200.", "r²SCAN in our DFT code: both charges' relaxations, the points of both curves, and the searches for lower electronic states (170 atoms): 1,001 s on 32 vCPUs (AMD EPYC 9755).", "r²SCAN relaxation of the perfect supercell, and band edges in the primitive cell, in our DFT code (170 atoms): 20 s on 32 vCPUs (AMD EPYC)."]}